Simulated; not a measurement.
{"formula": "Cs3AuSe2", "space_group": "R-3c", "property": "orbital make-up of the electronic states", "method": {"name": "r²SCAN+rVV10, with Löwdin's projections of the states", "program": "our DFT code", "known_error": "In our tests on 61 crystals, our DFT code and VASP agreed within 0.05 eV on a centre and 1 point on a share nine times in ten, but another choice of orbitals often changes a share by 10 to 60% of itself, and typically moves a centre by 0.1 eV, or by 0.3 for an early metal's d and 0.7 for a metal's p."}, "notes": ["Our DFT code projects the states on free atoms' orbitals, made orthogonal by Löwdin's method, and our own script averages over energy, so counts and shares are approximate.", "A shell's centre is the mean energy of the middle 80% of its filled states, over all its element's atoms, and its marks are the means around their 10% and 90% points. Its count includes its share of the bonds, so a formally empty shell has one too.", "Energies are from the valence-band top, and states are counted down to −12 eV, or −17 for Cs 5p and Se 4p. A shell may have gaps between its marks, so its centre is a mean and needn't be a level. Weight in a distant band can pull a mark far out, and the centre too.", "The shares of the highest filled and the lowest empty state are means over any states that are degenerate with them. Those within 0.3 eV can differ, since a flatter band nearby can outweigh that state.", "The empty d shell of Cs isn't projected on, so the other atoms' shares take in part of that weight.", "These states are calculated without spin–orbit coupling, which would split Au 5d, Cs 5p and Se 4p.", "The remaining notes are on the crystal's structure and ground state.", "The gap in r²SCAN+rVV10 is typically 20 to 30% too narrow, by our tests.", "With spin–orbit coupling a gap in r²SCAN+rVV10 is usually too narrow, so it needn't be nearer the real one than the gap without."], "caution": "Some of these results are doubtful; see the notes after them.", "values": {"filled_shells": {"Cs 5p": {"electrons_per_atom": 6.0, "centre_eV": -8.55, "lower_mark_eV": -8.8, "upper_mark_eV": -8.3}, "Au 5d": {"electrons_per_atom": 9.6, "centre_eV": -3.13, "lower_mark_eV": -4.0, "upper_mark_eV": -1.9}, "Se 4p": {"electrons_per_atom": 5.2, "centre_eV": -1.19, "lower_mark_eV": -3.8, "upper_mark_eV": -0.2}}, "shares_within_0.3_eV_of_the_valence_band_top_percent": {"Se 4p": 79, "Au 5d": 14, "the rest": 6}, "shares_within_0.3_eV_of_the_conduction_band_bottom_percent": {"Se 4p": 14, "Au 5d": 7, "the rest": 79}, "shares_of_the_highest_filled_state_percent": {"Se 4p": 81, "Au 5d": 13, "the rest": 5}, "shares_of_the_lowest_empty_state_percent": {"Se 4p": 11, "Au 5d": 9, "the rest": 80}}, "structure": {"cell": {"a": 9.743, "c": 18.889}, "sites": [["Cs", "18e", 0.2891, 0, 0.25], ["Au", "6b", 0, 0, 0], ["Se", "12c", 0, 0, 0.1287]], "relaxed_in": "r²SCAN+rVV10", "starting_structure": "a calculated one, made by putting other elements into a structure from the Materials Project or the Crystallography Open Database and relaxing it with the learned potential PET-OMat"}, "ground_state": {"method": "r²SCAN+rVV10", "program": "our DFT code", "energy_above_hull_meV_per_atom": 0, "magnetic_order": "none"}, "notes_on_the_results": {"notes": ["The highest energy at which Cs 5p holds most of the states is −8.24 eV, and the next band begins 3.75 eV above that.", "The rest of the states lies in shells that aren't named, such as most elements' outer s, or in no orbital, as between the atoms. At the conduction-band bottom it is so large that the named shells are a poor description. Most metals' empty p shells aren't projected on, so their neighbours' counts and shares take in part of that weight."]}, "run_times": {"this_property": ["Our DFT code, r²SCAN+rVV10 single point with density of states (12 atoms, 4×4×4 k-mesh, 8×8×8 k-mesh for the density of states): 39 s on 16 vCPUs (Intel Xeon)."]}}